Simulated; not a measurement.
{"formula": "C8H4N16O2", "space_group": "P2_1/c", "property": "relaxed structure and formation energy", "method": {"name": "r²SCAN+rVV10", "program": "dft", "known_error": "On molecular and organic crystals with hydrogen in our tests, none with a Hubbard U, it put 14 formation energies 0.1 eV per atom below their measured enthalpies, and made volumes 5% too small, on average. Its competing phases and elements may have used any of our builds. Put on one zero, their energies agreed within 0.13 meV per atom in nine of ten, but about one magnetic run in fifty ended in another state."}, "notes": ["The hull is built from a list of measured and predicted phases of these elements, in the same method. Most of those were relaxed by a learned potential and then loosely by DFT, which in a few left the potential's cell as it was.", "The cohesive energy is relative to free atoms, and not to free molecules.", "An organic compound can lie far above the hull and still keep, since its bonds change only over high barriers.", "The groups are judged by their atoms' distances, and leave out bonds to metals.", "A label such as C1 counts that element's sites, in the structure's order.", "The formation energy is relative to graphite, H₂ molecules, O₂ molecules and N₂ molecules.", "Our list of phases has no other structure of this formula, so none was compared."], "caution": "Some of these results are doubtful; see the notes after them.", "structure": {"cell": {"a": 8.643, "b": 6.685, "c": 11.298, "beta": 91.01}, "sites": [["C", "4e", 0.0094, 0.2209, 0.406], ["C", "4e", 0.1793, 0.7134, 0.2692], ["C", "4e", 0.4331, 0.6865, 0.3649], ["C", "4e", 0.4447, 0.2196, 0.5667], ["H", "4e", 0.0857, 0.2344, 0.4826], ["H", "4e", 0.2407, 0.6716, 0.9293], ["O", "4e", 0.3546, 0.0274, 0.1544], ["N", "4e", 0.0639, 0.2267, 0.8006], ["N", "4e", 0.0326, 0.7294, 0.7902], ["N", "4e", 0.1307, 0.643, 0.0777], ["N", "4e", 0.228, 0.6333, 0.1675], ["N", "4e", 0.2816, 0.7549, 0.8599], ["N", "4e", 0.3176, 0.1767, 0.0799], ["N", "4e", 0.4368, 0.0474, 0.5], ["N", "4e", 0.4901, 0.5306, 0.3108]], "relaxed_in": "r²SCAN+rVV10", "before_relaxation": {"source": "a measured one from the Crystallography Open Database", "space_group": "P2_1/c", "cell": {"a": 8.802, "b": 6.993, "c": 11.553, "beta": 92.27}, "sites": [["C", "4e", 0.0003, 0.2304, 0.4136], ["C", "4e", 0.1865, 0.7445, 0.2575], ["C", "4e", 0.4337, 0.7073, 0.3593], ["C", "4e", 0.4466, 0.2081, 0.5693], ["H", "4e", 0.0679, 0.2275, 0.4775], ["H", "4e", 0.2536, 0.6681, 0.9079], ["O", "4e", 0.3596, 0.0506, 0.1543], ["N", "4e", 0.0472, 0.1828, 0.8193], ["N", "4e", 0.05, 0.6754, 0.7705], ["N", "4e", 0.1328, 0.6481, 0.0746], ["N", "4e", 0.2312, 0.652, 0.1642], ["N", "4e", 0.2867, 0.7301, 0.8497], ["N", "4e", 0.3231, 0.1932, 0.0785], ["N", "4e", 0.4383, 0.0453, 0.499], ["N", "4e", 0.4876, 0.5591, 0.307]]}}, "values": {"formation_energy_eV_per_atom": 0.349, "energy_above_hull_meV_per_atom": 601, "cohesive_energy_eV_per_atom": 4.77, "band_gap_eV": 1.57, "gap_is_direct": true, "least_direct_gap_eV": 1.57, "density_g_per_cm3": 1.81, "volume_Å3_per_atom": 10.88, "magnetic_order": "none", "covalent_groups_of_non_metals_per_formula_unit": {"C8H4N16O2": 1}, "dimensions_of_bonding": 0, "is_polar": false, "nearest_neighbours_Å": {"H–N": 1.03, "C–H": 1.08, "N–N": 1.26, "C–N": 1.31, "O–N": 1.34}, "neighbours": {"C1": "1 H at 1.08 Å and 2 N at 1.33 and 1.34 Å (N–C–N 124°)", "C2": "3 N (1 at 1.34, 1 at 1.35 and 1 at 1.36 Å)", "C3 and C4": "2 N at 1.31 to 1.38 Å and 1 C at 1.44 Å", "H1": "1 C at 1.08 Å", "H2": "1 N at 1.03 Å, facing 1 N at 1.95 Å (N–H···N 152°)", "O": "2 N at 1.34 and 1.39 Å (113° apart)", "N1, N2, N3, N4 and N7": "1 N at 1.26 to 1.31 Å and 1 C at 1.33 to 1.38 Å (N–N–C 113 to 119°)", "N5": "1 H at 1.03 Å and 2 C at 1.36 and 1.37 Å (C–N–C 127°)", "N6 and N8": "1 C at 1.31 Å and 1 O at 1.34 to 1.39 Å (C–N–O 104 to 106°)"}, "lowest_mixture_of_other_formulas": [{"formula": "N2", "space_group": "P4_2/mnm", "share_of_atoms": 0.5, "formation_energy_eV_per_atom": -0.047, "structure_is_from": "the Materials Project"}, {"formula": "C", "share_of_atoms": 0.242}, {"formula": "NH4HCO3", "space_group": "Pccn", "share_of_atoms": 0.167, "formation_energy_eV_per_atom": -0.965, "structure_is_from": "the Materials Project"}, {"formula": "NH4CH2O2N", "space_group": "Ibam", "share_of_atoms": 0.092, "formation_energy_eV_per_atom": -0.731, "structure_is_from": "the Materials Project"}], "energy_above_that_mixture_meV_per_atom": 601}, "measured": ["Measured at an unlisted temperature: a = 8.802 Å, b = 6.993 Å, c = 11.553 Å and β = 92.27° (Liu et al., The Journal of organic chemistry, 2019; COD 4037667). The relaxed volume is 8.2% smaller. In the measured cell, the relaxed fractional coordinates put the farthest atom 0.47 Å from its measured place."], "notes_on_the_results": {"notes": ["DFT reaches this structure both by itself and after a learned potential has taken the relaxation's first steps. No distortion of lower symmetry was looked for, except any that an order of spins or orbitals brings, so the crystal may be unstable against one.", "The crystal's relaxation moved far from the starting structure.", "Its volume ends 8% smaller than in the measured structure from which it began. The calculation leaves out thermal and zero-point expansion.", "The strongest bonds, judged by their lengths, form separate C₈H₄O₂N₁₆ groups, and the shortest contact between those is H–N at 1.95 Å. Between atoms other than H it is O–N at 2.86 Å.", "No moments survive from a start with parallel spins.", "The band gap is direct, at the zone-boundary point k = (0.5, 0, 0). Here k is in the reciprocal axes of the conventional cell.", "In our tests on crystals of molecules, so narrow a gap in r²SCAN+rVV10 was typically 25 to 40% narrower than HSE06's, which may itself be too narrow."]}, "run_times": {"relaxation_and_ground_state": ["The learned potential PET-MAD, first guess at the structure, which DFT may not use (60 atoms): 39 s on 4 vCPUs (AMD EPYC).", "r²SCAN+rVV10 single point, 2 runs (60 atoms, 18 k-points, spin-polarised): 11 to 13 s each on 16 vCPUs (AMD EPYC).", "r²SCAN+rVV10 relaxation, 3 runs (60 atoms): from 14 s (72 k-points, 2 steps) to 88 s (12 k-points, 16 steps) on 16 vCPUs, summing to 2.9 min.", "r²SCAN+rVV10 single point with band energies, 2 runs (60 atoms, 18 k-points): 9 s (bands at 5 k-points) and 36 s (bands at 47 k-points) on 16 vCPUs.", "Together these used 68 vCPU-minutes."]}}